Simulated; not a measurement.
{"series": "Knocking S, kicked with any ligands of its own, off a monolayer of MoS₂, along the normal, after a modification (added H)", "what_changes": "the coverage, and with it the site", "about": "These values are gathered from the members' own records, and the series may have further members that aren't given here. A pair of members is compared in the methods that have both. The methods disagree on it if two put it in opposite orders, each by more than any stated margin, and it's otherwise too close to tell if one is within that margin. Signs are counted likewise. A percentage is null where the mean size is within the margin. Agreement between methods doesn't show that they're right.", "quantities": [{"quantity": "the least kick that takes it off, in eV", "methods_and_checks": [{"for": ["none: S from atom 33, with 3 bonds to Mo"], "about": "Molecular dynamics in r²SCAN in VASP, on few k-points, with each threshold found to within 3%. Where surfaces are compared, each has one site, chosen for its few bonds to the host, and beside a foreign atom if any is. It needn't be the easiest site. A group's atoms all get the same velocity, and the threshold for a recoil of just one of them could be quite different. A sample was searched again in other functionals. Three thresholds in r²SCAN were checked against electron-beam damage. A threshold's largest part is the energy to free an atom, which was checked by 24 elements' cohesive energies, without zero-point or spin–orbit terms. In r²SCAN those are a mean of 0.36 eV (6%) off, and the differences between elements 0.51 eV (25%), of which 94% have the right sign. Those differences miss the mark of 20% that was set beforehand. The three thresholds meet theirs, which counts as a pass for a compound's bare sheet, though only one of them is such a sheet."}, {"for": ["2 in the cell, or 1.4 per nm²: SH from atom 45, with 3 bonds to Mo", "12 in the cell, or 8.6 per nm²: H₂S from atom 32, with 1 bond to Mo"], "about": "Molecular dynamics in r²SCAN in VASP, on few k-points, with each threshold found to within 3%. Where surfaces are compared, each has one site, chosen for its few bonds to the host, and beside a foreign atom if any is. It needn't be the easiest site. A group's atoms all get the same velocity, and the threshold for a recoil of just one of them could be quite different. A sample was searched again in other functionals. Three thresholds in r²SCAN were checked against electron-beam damage. A threshold's largest part is the energy to free an atom, which was checked by 24 elements' cohesive energies, without zero-point or spin–orbit terms. In r²SCAN those are a mean of 0.36 eV (6%) off, and the differences between elements 0.51 eV (25%), of which 94% have the right sign. The three thresholds meet the marks that were set beforehand, and those differences miss theirs, of 20%. Neither check has a surface of this sort, so it's unchecked."}], "members": [{"member": "none: S from atom 33, with 3 bonds to Mo", "r²SCAN": 6.35}, {"member": "2 in the cell, or 1.4 per nm²: SH from atom 45, with 3 bonds to Mo", "r²SCAN": 3.34}, {"member": "12 in the cell, or 8.6 per nm²: H₂S from atom 32, with 1 bond to Mo", "note": "Every kick that was tried took the S off, down to 0.1942 eV, where the search stops, so the threshold is lower still."}]}, {"quantity": "the frozen removal energy, in eV", "methods_and_checks": ["In VASP, on few k-points. The energy to take the kicked atoms far away with every atom frozen, theirs and the slab's, as single points on the r²SCAN structure. The slab and the free atoms are each neutral, and each the lowest that a few starting spins led to. The other methods start from r²SCAN's electronic states, and only rVV10 has long-range dispersion. Nothing relaxes, so it's more than a desorption energy. It can't be measured."], "members": [{"member": "none: S from atom 33, with 3 bonds to Mo", "r²SCAN": 6.03, "r²SCAN+rVV10": 6.25, "PBEsol": 6.65, "RPBE": 5.38, "HSE06": 6.08}, {"member": "2 in the cell, or 1.4 per nm²: SH from atom 45, with 3 bonds to Mo", "r²SCAN": 3.01, "r²SCAN+rVV10": 3.26, "PBEsol": 3.66, "RPBE": 2.42, "HSE06": 2.97}, {"member": "12 in the cell, or 8.6 per nm²: H₂S from atom 32, with 1 bond to Mo", "r²SCAN": 0.43, "r²SCAN+rVV10": 0.68, "PBEsol": 0.76, "RPBE": -0.21, "HSE06": 0.39}], "agreement": {"margin": 0.1, "all methods": {"on_each_member's_sign": {"agree": 2, "disagree": 1}, "on_each_pair's_order": {"agree": 3, "disagree": 0}}, "r²SCAN+rVV10 against r²SCAN": {"on_each_member's_sign": {"agree": 3, "disagree": 0}, "on_each_pair's_order": {"agree": 3, "disagree": 0}, "mean_difference": 0.24, "mean_absolute_difference_as_percent_of_the_mean_size": 7.6, "mean_absolute_difference_in_changes_between_members_as_percent_of_their_mean_size": 0.5}, "PBEsol against r²SCAN": {"on_each_member's_sign": {"agree": 3, "disagree": 0}, "on_each_pair's_order": {"agree": 3, "disagree": 0}, "mean_difference": 0.533, "mean_absolute_difference_as_percent_of_the_mean_size": 16.9, "mean_absolute_difference_in_changes_between_members_as_percent_of_their_mean_size": 5.7}, "RPBE against r²SCAN": {"on_each_member's_sign": {"agree": 2, "disagree": 1}, "on_each_pair's_order": {"agree": 3, "disagree": 0}, "mean_difference": -0.627, "mean_absolute_difference_as_percent_of_the_mean_size": 19.9, "mean_absolute_difference_in_changes_between_members_as_percent_of_their_mean_size": 1.1}, "HSE06 against r²SCAN": {"on_each_member's_sign": {"agree": 3, "disagree": 0}, "on_each_pair's_order": {"agree": 3, "disagree": 0}, "mean_difference": -0.01, "mean_absolute_difference_as_percent_of_the_mean_size": 1.4, "mean_absolute_difference_in_changes_between_members_as_percent_of_their_mean_size": 1.6}}}]}